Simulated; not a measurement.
{"formula": "UBr3Cl", "space_group": "C2/m", "property": "magnetic ordering temperature, exchange couplings and magnons", "method": {"name": "r²SCAN+rVV10 fit to collinear orders' energies, with a classical Monte Carlo", "program": "The DFT code and UppASD 6.0.2", "known_error": "Our tests had too few crystals with such spins to give its error."}, "notes": ["These values belong to the calculated collinear order, which may well not be the real one, and another order would have others.", "The couplings are from the energies of collinear orders, with the relaxed crystal held. 19 runs were made, in cells of up to 20 atoms. The k-meshes have 36 to 72 points.", "The Curie–Weiss temperature is much rougher than an ordering temperature, and can have the wrong sign where couplings compete.", "With the same couplings, quantum spins S would have mean-field and Curie–Weiss temperatures (S + 1)/S times as large as these classical ones.", "The remaining notes are on the crystal's structure and ground state.", "A partly filled 5f shell has several states in r²SCAN, and a calculation can end in one that is up to 0.1 eV per atom above the lowest, with another gap and another ranking of the magnetic orders.", "The ground state's moments on uranium are the spins alone, without the orbital moments that spin–orbit coupling brings. The real moments on uranium, and their order, may be quite different, or they may vanish.", "r²SCAN puts the filled 5f levels of uranium too high and the empty ones too low, so the real gap may be much wider than r²SCAN's, as it was by 1.5 to 2 eV in our tests of three dioxides.", "With spin–orbit coupling a gap in r²SCAN+rVV10 is usually too narrow, so it needn't be nearer the real one than the gap without.", "r²SCAN+rVV10 can choose the wrong magnetic order, or give one to a crystal that really has none."], "caution": "Some of these results are doubtful; see the notes after them.", "structure": {"cell": {"a": 10.831, "b": 8.806, "c": 6.953, "beta": 96.14}, "sites": [["U", "4i", 0.1938, 0, 0.439], ["Br", "4i", 0.328, 0, 0.1423], ["Br", "8j", 0.1308, 0.3067, 0.3282], ["Cl", "4i", 0.0586, 0, 0.7376]], "relaxed_in": "r²SCAN+rVV10", "starting_structure": "a calculated one, made by putting other elements into a structure from the Materials Project or the Crystallography Open Database and relaxing it with the learned potential PET-OMat"}, "values": {"curie_temperature_K": null}, "ground_state": {"method": "r²SCAN+rVV10", "program": "dft", "energy_above_hull_meV_per_atom": 17, "magnetic_order": "ferromagnetic", "kind_of_order_is_decided_in_this_method": false}, "notes_on_the_results": {"notes": ["Because of the f moments of U, none of the figures below is given as a value.", "They are fitted to E = −Σ J e·e over pairs of unit vectors, so a positive J favours parallel spins. There are 8 couplings, out to 8.8 Å, which take in those of longer bonds. Of the couplings, 2 are too small to tell from none, and taken as none. The fit misses the energies by 0.02 meV per spin, where those energies span 4.9 meV per spin. The spins are U 2.0 μB, by the orders' net moments. Spin–orbit coupling is left out, and the functional describes the f moments of U badly, so what follows may be far from the truth. One of the orders lies 0.17 meV per spin below the calculated order.", "The chief couplings in meV, each with the first atom's number of such neighbours: U–U +3.28 (1 at 4.37 Å), +0.69 (2 at 4.62 Å), +0.03 (2 at 6.95 Å), −0.03 (1 at 7.03 Å), −0.10 (2 at 7.73 Å), −0.06 (2 at 8.81 Å).", "All of one atom's couplings add up to: U +4.39 meV.", "Cooled in UppASD, the model ends in another collinear order, 0.15 meV per spin below this order. That gain is 6.5% of the cooled state's energy. In that state the U–U pairs at 6.95 Å that are parallel in this order have a mean cosine of −1.00, and the U–U pairs at 7.73 Å that are parallel in this order have a mean cosine of −1.00.", "In a classical Monte Carlo (UppASD) the cooled state orders at 6.2 K, against 18 K in mean field. That state isn't the collinear order that was calculated. The Curie–Weiss temperature is +17 K for these classical spins.", "The remaining notes are on the crystal's structure and ground state.", "The magnetic order is undecided, since the lowest states are too close to rank with confidence.", "The gap depends on the order: in r²SCAN+rVV10 and on the same k-points, another state, with opposed spins and no net moment, has a gap that is 0.06 eV wider."]}, "run_times": {"this_property": ["r²SCAN+rVV10 single point, 19 runs (spin-polarised): from 10 s to 81 s (both of those: 20 atoms, 36 k-points) on 16 vCPUs, summing to 8.7 min.", "UppASD, classical Heisenberg Monte Carlo temperature scan with the model's ground state (2 spins and 10 couplings per cell, supercells of some thousands of spins): 22 s on 16 vCPUs (Intel Xeon).", "Together these used 2.4 vCPU-hours."]}}